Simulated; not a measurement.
{"formula": "C10H14Cl6Ga2S2", "space_group": "C2/c", "property": "orbital make-up of the electronic states", "method": {"name": "r²SCAN+rVV10, with Löwdin's projections of the states", "program": "our DFT code", "known_error": "In our tests on 61 crystals, our DFT code and VASP agreed within 0.05 eV on a centre and 1 point on a share nine times in ten, but another choice of orbitals often changes a share by 10 to 60% of itself, and typically moves a centre by 0.1 eV, or by 0.3 for an early metal's d and 0.7 for a metal's p."}, "notes": ["Our DFT code projects the states on free atoms' orbitals, made orthogonal by Löwdin's method, and our own script averages over energy, so counts and shares are approximate.", "A shell's centre is the mean energy of the middle 80% of its filled states, over all its element's atoms, and its marks are the means around their 10% and 90% points. Its count includes its share of the bonds, so a formally empty shell has one too.", "Energies are from the valence-band top, and states are counted down to −12 eV, or −17 for Ga 4s, Ga 4p, C 2p, S 3p and Cl 3p. A shell may have gaps between its marks, so its centre is a mean and needn't be a level. Weight in a distant band can pull a mark far out, and the centre too.", "The shares of the highest filled and the lowest empty state are means over any states that are degenerate with them. Those within 0.3 eV can differ, since a flatter band nearby can outweigh that state.", "The rest of the states lies in shells that aren't named, such as most elements' outer s, or in no orbital, as between the atoms.", "The remaining notes are on the crystal's structure and ground state.", "In a crystal of molecules, the gap in r²SCAN+rVV10 was typically 35 to 45% narrower than by G₀W₀ in our tests."], "values": {"filled_shells": {"Ga 4s": {"electrons_per_atom": 0.9, "centre_eV": -8.07, "lower_mark_eV": -15.2, "upper_mark_eV": -4.8}, "Ga 4p": {"electrons_per_atom": 1.5, "centre_eV": null, "lower_mark_eV": null, "upper_mark_eV": -2.2}, "C 2p": {"electrons_per_atom": 3.2, "centre_eV": null, "lower_mark_eV": null, "upper_mark_eV": -0.7}, "H 1s": {"electrons_per_atom": 0.6, "centre_eV": -4.96, "lower_mark_eV": -9.0, "upper_mark_eV": -2.2}, "S 3p": {"electrons_per_atom": 4.0, "centre_eV": null, "lower_mark_eV": null, "upper_mark_eV": -0.8}, "Cl 3p": {"electrons_per_atom": 5.4, "centre_eV": -1.9, "lower_mark_eV": -3.9, "upper_mark_eV": -1.0}}, "shares_within_0.3_eV_of_the_valence_band_top_percent": {"C 2p": 87, "Cl 3p": 6, "S 3p": 4, "H 1s": 2, "the rest": 1}, "shares_within_0.3_eV_of_the_conduction_band_bottom_percent": {"C 2p": 37, "Ga 4s": 22, "Cl 3p": 12, "S 3p": 10, "H 1s": 4, "Ga 4p": 2, "the rest": 13}, "shares_of_the_highest_filled_state_percent": {"C 2p": 87, "S 3p": 6, "Cl 3p": 3, "H 1s": 3, "the rest": 1}, "shares_of_the_lowest_empty_state_percent": {"Ga 4s": 31, "C 2p": 21, "Cl 3p": 15, "S 3p": 10, "H 1s": 6, "Ga 4p": 1, "the rest": 16}}, "structure": {"cell": {"a": 16.899, "b": 10.965, "c": 12.785, "beta": 126.6}, "sites": [["Ga", "8f", 0.1325, 0.2042, 0.2152], ["C", "8f", 0.031, 0.1826, 0.7303], ["C", "8f", 0.032, 0.4039, 0.7329], ["C", "8f", 0.0598, 0.069, 0.6953], ["C", "8f", 0.0626, 0.2937, 0.7143], ["C", "8f", 0.239, 0.4732, 0.0947], ["H", "8f", 0.0044, 0.0132, 0.8746], ["H", "8f", 0.0576, 0.4892, 0.7199], ["H", "8f", 0.0984, 0.0908, 0.6532], ["H", "8f", 0.1109, 0.2932, 0.6848], ["H", "8f", 0.1874, 0.4673, 0.5133], ["H", "8f", 0.224, 0.4699, 0.1665], ["H", "8f", 0.2365, 0.3822, 0.0585], ["S", "8f", 0.1397, 0.0348, 0.333], ["Cl", "8f", 0.0199, 0.2605, 0.406], ["Cl", "8f", 0.1784, 0.1389, 0.0987], ["Cl", "8f", 0.2343, 0.3363, 0.3579]], "relaxed_in": "r²SCAN+rVV10", "starting_structure": "a measured one from the Crystallography Open Database"}, "ground_state": {"method": "r²SCAN+rVV10", "program": "our DFT code", "energy_above_hull_meV_per_atom": 39, "magnetic_order": "none"}, "notes_on_the_results": {"notes": ["Part of Ga 4p lies far down, among the s bands, which pull its lower mark down to −15.2 eV, and can pull its centre too, which comes out at −7.04 eV, so neither is given as a value.", "Part of C 2p lies far down, among the s bands, which pull its lower mark down to −10.4 eV, and can pull its centre too, which comes out at −4.66 eV, so neither is given as a value.", "Part of S 3p lies far down, among the s bands, which pull its lower mark down to −8.9 eV, and can pull its centre too, which comes out at −3.50 eV, so neither is given as a value."]}, "run_times": {"this_property": ["Our DFT code, r²SCAN+rVV10 single point with density of states (68 atoms, 3×3×3 k-mesh, 7×7×7 k-mesh for the density of states): 3.5 min on 16 vCPUs (Intel Xeon)."]}}